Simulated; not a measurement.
{"formula": "Na5Nb2F13", "space_group": "C2/m", "property": "relaxed structure and formation energy", "method": {"name": "r²SCAN", "program": "dft", "known_error": "On oxides and halides in our tests, it missed measured formation enthalpies by 0.07 eV per atom and volumes by 1% on average. Its competing phases and elements may have used any of our builds. Put on one zero, their energies agreed within 0.13 meV per atom in nine of ten, but about one magnetic run in fifty ended in another state."}, "notes": ["A learned potential took the relaxation's first steps, and DFT finished it. No distortion of lower symmetry was looked for, except any that an order of spins or orbitals brings, so the crystal may be unstable against one.", "The hull is built from a list of measured and predicted phases of these elements, in the same method. Most of those were relaxed by a learned potential and then loosely by DFT, which in a few left the potential's cell as it was.", "In our tests the cohesive energies of 22 transition metals missed by 0.4 eV per atom on average, and a compound carries its elements' errors in proportion.", "A label such as Na1 counts that element's sites, in the structure's order.", "The formation energy is relative to bcc Na, bcc Nb and F₂ molecules.", "Our list of phases has no other structure of this formula, so none was compared.", "Its gap is called direct or indirect in the zone of the magnetic cell, which is twice as large as the crystal's primitive cell and folds its bands.", "r²SCAN can choose the wrong magnetic order, or give one to a crystal that really has none."], "caution": "Some of these results are doubtful; see the notes after them.", "structure": {"cell": {"a": 11.402, "b": 5.492, "c": 8.328, "beta": 96.83}, "sites": [["Na", "2a", 0, 0, 0], ["Na", "4i", 0.1631, 0, 0.4268], ["Na", "4i", 0.2789, 0, 0.8511], ["Nb", "4i", 0.4266, 0, 0.2582], ["F", "2d", 0, 0.5, 0.5], ["F", "8j", 0.0578, 0.257, 0.2474], ["F", "8j", 0.1339, 0.2735, 0.9267], ["F", "8j", 0.182, 0.2597, 0.6448]], "relaxed_in": "r²SCAN", "before_relaxation": {"source": "a calculated one from the Open Quantum Materials Database", "space_group": "C2/m", "cell": {"a": 11.178, "b": 5.355, "c": 8.18, "beta": 96.74}, "sites": [["Na", "2a", 0, 0, 0], ["Na", "4i", 0.1621, 0, 0.428], ["Na", "4i", 0.2793, 0, 0.8442], ["Nb", "4i", 0.4266, 0, 0.2543], ["F", "2d", 0, 0.5, 0.5], ["F", "8j", 0.064, 0.2532, 0.2452], ["F", "8j", 0.1365, 0.271, 0.9344], ["F", "8j", 0.1842, 0.2551, 0.6424]]}}, "values": {"formation_energy_eV_per_atom": -3.192, "energy_above_hull_meV_per_atom": 1, "cohesive_energy_eV_per_atom": 4.68, "band_gap_eV": 0.63, "gap_is_direct": true, "least_direct_gap_eV": 0.63, "density_g_per_cm3": 3.51, "volume_Å3_per_atom": 12.94, "magnetic_order": "antiferromagnetic", "kind_of_order_is_decided_in_this_method": true, "net_moment_μB_per_formula_unit": 0.0, "dimensions_of_bonding": 3, "is_polar": false, "nearest_neighbours_Å": {"Nb–F": 2.01, "Na–F": 2.28}, "neighbours": {"Na1 and Na3": "8 F at 2.28 to 2.52 Å [distorted NaF₈ cube]", "Na2": "6 F (2 at 2.29, 2 at 2.30 and 2 at 2.34 Å) [distorted NaF₆ trigonal prism]", "Nb": "7 F (2 at 2.01, 4 at 2.04 and 1 at 2.09 Å)", "F1": "2 Nb at 2.09 Å (180° apart)", "F2, F3 and F4": "1 Nb at 2.01 to 2.04 Å and 3 Na at 2.28 to 2.52 Å"}, "shortest_distances_of_other_pairs_Å": {"Na–Nb": 3.46, "Na–Na": 3.52}, "lowest_mixture_of_other_formulas": [{"formula": "Na3NbF8", "space_group": "C2/c", "share_of_atoms": 0.96, "formation_energy_eV_per_atom": -3.264, "structure_is_by_analogy": true}, {"formula": "NaF", "space_group": "Fm-3m", "share_of_atoms": 0.02, "formation_energy_eV_per_atom": -2.951, "structure_is_from": "the Materials Project"}, {"formula": "Nb", "share_of_atoms": 0.02}], "energy_above_that_mixture_meV_per_atom": 1}, "notes_on_the_results": {"notes": ["Through their 8 F, Na1 and Na3 each share edges with 8 Na and 4 Nb. Through its 6 F, Na2 shares edges with 6 Na and 1 Nb, and corners with 4 Nb. Through its 7 F, Nb shares edges with 7 Na, and corners with 4 Na and 1 Nb.", "The relaxed crystal is itself among the listed phases, one from OQMD.", "Without a U, the gap in r²SCAN of a compound with moments on an open d shell can be several times too narrow."]}, "run_times": {"relaxation_and_ground_state": ["The learned potential PET-MAD, first guess at the structure, which DFT may not use (20 atoms): 11 s on 4 vCPUs (Intel Xeon).", "r²SCAN single point, 4 runs (20 atoms): from 9 s (50 k-points, light settings) to 23 s (50 k-points, spin-polarised, light settings) on 4 vCPUs (Intel Xeon), summing to 63 s.", "r²SCAN single point, 16 runs (spin-polarised): from 5 s (40 atoms, 30 k-points, light settings) to 31 s (20 atoms, 192 k-points) on 16 vCPUs, summing to 3.9 min.", "r²SCAN relaxation, 2 runs (spin-polarised): 14 s (20 atoms, 72 k-points, 6 steps) and 47 s (40 atoms, 96 k-points, 5 steps) on 16 vCPUs (AMD EPYC).", "r²SCAN single point with band energies, 2 runs (40 atoms, 96 k-points, spin-polarised): 46 s (bands at 38 k-points) and 2.5 min (bands at 170 k-points) on 16 vCPUs.", "Together these used 2.3 vCPU-hours."]}}